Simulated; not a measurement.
{"material": "amorphous Nb₀.₆Ta₀.₄O₂.₅ on Si", "family": "amorphous insulators on silicon, germanium and other cubic channels", "design": {"channel": "Si", "host": "Nb", "guest": "Ta", "share": 0.4, "nitrogen": 0}, "what": "one periodic stack of amorphous Nb₀.₆Ta₀.₄O₂.₅ and Si(001), with two interfaces", "formula": "Nb18Ta12O91Si88", "method": "A stack is periodic, with two abrupt interfaces on Si(001), and has no native oxide, interlayer, hydrogen or fixed charge. The insulator has just enough extra anions to take the electrons of the faces' cut bonds. The insulator was melted and quenched between the faces by the learned potential PET-MAD, with every mass set to 25 u, under restraints that keep the channel whole, its back bonds free of anions, the anions apart and the film unpolarised. Then r²SCAN relaxed it for up to about eight steps at one k-point, with the channel's inner planes held, and lined up the two sides by the potentials at their atoms. The insulator's edges are medians over 6 cells of the glass alone, which PET-MAD quenched and r²SCAN relaxed. They are from PBE0 with 1/ε∞ of exact exchange, in one snapshot of PET-MAD's zero-point and 300 K vibrations. The channel's edges are HSE06's at r²SCAN's lattice, with the valence edge raised as spin–orbit coupling raises r²SCAN's. The code is our DFT code, but for the channel's lattice and spin–orbit shift and the glass's ε∞, which are VASP's.", "check_against_measurements": {"summary": "This method failed its check, against internal photoemission from one group on 12 channels and photoemission from seven groups on silicon. Between channels, a change in the insulator's conduction edge over the channel's valence edge was 0.68 eV off (root mean square), where 0.5 was allowed and predicting no change gives 0.70. A change of insulator was 0.69 eV off for electrons, against 0.64, and 0.87 for holes, against 0.92. Without silica, both were about twice as far off as predicting no change. Against internal photoemission, the conduction edges of insulators other than silica lay 0.5 eV too low on silicon, on average, and 0.5 eV too high on germanium. Barriers for holes were 0.7 eV too high on average, and Al₂O₃'s and HfO₂'s on silicon 0.9 to 2.3 eV too high. Nine of the alloy channels weren't compared, SiGe among them. The channel's gap, which the barrier for electrons subtracts, is unchecked, as are the density, the permittivity and the bonds.", "properties": {}}, "caveats": ["The potential feels no long-range field, and it sets where the ions near the interface end up, and so the interface's dipole. Melting eight pairs again in r²SCAN moved their mean barriers by up to 0.7 eV, and the standard errors leave that out.", "A stack has a gap if r²SCAN gives it over 0.3 eV at its one k-point. The others are averaged in, and the mean is unsound if they are the majority.", "By our own rule, a cell is partly crystallised if its cations' strongest Bragg peak is over half a perfect crystal's. Glassy ones have 0.15 to 0.4 of it, and some lie between.", "The hybrid's gaps of these glasses can miss those of real films by about 2 eV either way. Silica's is 9.9 eV against a measured 8.9 (Afanas'ev and Stesmans, 2000)."], "this_stack": {"electron_barrier_ev": 0.018, "hole_barrier_ev": 3.92, "r2scan_gap_at_one_k_point_ev": 0.031}, "mean_of_all_stacks": {"electron_barrier_ev": 0.249, "hole_barrier_ev": 3.689, "percent_with_a_gap": 60.0}, "partly_crystallised": false, "strongest_bragg_peak_of_the_cations": 0.41, "mean_atom_of_the_channel_faces": {"bonds_to_insulator_anions": 2.0, "bonds_to_insulator_cations": 0.0, "bonds_along_the_face": 0.0, "share_with_under_four_bonds": 0.0}, "largest_force_left_ev_angstrom": 0.085, "quench_ps": 13.8, "structure_from_learned_potential": {"lattice_angstrom": [[10.88, 0.0, 0.0], [0.0, 10.88, 0.0], [0.0, 0.0, 37.06]], "sites_fractional": [["Si", 0.9854, 0.9709, 0.3678], ["Si", 0.2799, 0.2655, 0.3679], ["Si", 0.0096, 0.5318, 0.368], ["Si", 0.2167, 0.7367, 0.3678], ["Si", 0.5144, 0.0342, 0.3677], ["Si", 0.7193, 0.2413, 0.368], ["Si", 0.4839, 0.4728, 0.3665], ["Si", 0.7779, 0.7673, 0.366], ["Si", 0.1231, 0.3758, 0.3354], ["Si", 0.379, 0.1314, 0.3271], ["Si", 0.1194, 0.8717, 0.3271], ["Si", 0.3721, 0.6271, 0.3345], ["Si", 0.6204, 0.3729, 0.327], ["Si", 0.8746, 0.1272, 0.3354], ["Si", 0.6233, 0.8788, 0.3343], ["Si", 0.8779, 0.6301, 0.3269], ["Si", 0.9998, 0.2505, 0.2967], ["Si", 0.2502, 0.0004, 0.2936], ["Si", 0.0001, 0.7503, 0.2904], ["Si", 0.2486, 0.4999, 0.296], ["Si", 0.5004, 0.2507, 0.2905], ["Si", 0.7505, 0.0019, 0.2959], ["Si", 0.4993, 0.7509, 0.2965], ["Si", 0.7499, 0.5005, 0.2931], ["Si", 0.125, 0.125, 0.2569], ["Si", 0.375, 0.375, 0.2569], ["Si", 0.125, 0.625, 0.2569], ["Si", 0.375, 0.875, 0.2569], ["Si", 0.625, 0.125, 0.2569], ["Si", 0.875, 0.375, 0.2569], ["Si", 0.625, 0.625, 0.2569], ["Si", 0.875, 0.875, 0.2569], ["Si", 0.0, 0.0, 0.2202], ["Si", 0.25, 0.25, 0.2202], ["Si", 0.0, 0.5, 0.2202], ["Si", 0.25, 0.75, 0.2202], ["Si", 0.5, 0.0, 0.2202], ["Si", 0.75, 0.25, 0.2202], ["Si", 0.5, 0.5, 0.2202], ["Si", 0.75, 0.75, 0.2202], ["Si", 0.125, 0.375, 0.1835], ["Si", 0.375, 0.125, 0.1835], ["Si", 0.125, 0.875, 0.1835], ["Si", 0.375, 0.625, 0.1835], ["Si", 0.625, 0.375, 0.1835], ["Si", 0.875, 0.125, 0.1835], ["Si", 0.625, 0.875, 0.1835], ["Si", 0.875, 0.625, 0.1835], ["Si", 0.0, 0.25, 0.1468], ["Si", 0.25, 0.0, 0.1468], ["Si", 0.0, 0.75, 0.1468], ["Si", 0.25, 0.5, 0.1468], ["Si", 0.5, 0.25, 0.1468], ["Si", 0.75, 0.0, 0.1468], ["Si", 0.5, 0.75, 0.1468], ["Si", 0.75, 0.5, 0.1468], ["Si", 0.125, 0.125, 0.1101], ["Si", 0.375, 0.375, 0.1101], ["Si", 0.125, 0.625, 0.1101], ["Si", 0.375, 0.875, 0.1101], ["Si", 0.625, 0.125, 0.1101], ["Si", 0.875, 0.375, 0.1101], ["Si", 0.625, 0.625, 0.1101], ["Si", 0.875, 0.875, 0.1101], ["Si", 0.9991, 0.998, 0.0719], ["Si", 0.2505, 0.2484, 0.0726], ["Si", 0.9927, 0.5039, 0.0746], ["Si", 0.2488, 0.7486, 0.0736], ["Si", 0.4921, 0.0071, 0.0745], ["Si", 0.7478, 0.251, 0.072], ["Si", 0.5022, 0.4966, 0.071], ["Si", 0.7498, 0.7481, 0.0723], ["Si", 0.1154, 0.3745, 0.0407], ["Si", 0.3692, 0.1221, 0.0334], ["Si", 0.1218, 0.8667, 0.0354], ["Si", 0.3675, 0.6188, 0.0364], ["Si", 0.625, 0.3708, 0.0313], ["Si", 0.8683, 0.1196, 0.0355], ["Si", 0.6157, 0.8786, 0.0408], ["Si", 0.8677, 0.6158, 0.0341], ["Si", 0.9852, 0.2627, 0.0026], ["Si", 0.2671, 0.9664, 0.998], ["Si", 0.0154, 0.7183, 0.9994], ["Si", 0.2155, 0.5103, 0.0023], ["Si", 0.5151, 0.2234, 0.9955], ["Si", 0.7148, 0.0131, 0.0013], ["Si", 0.4775, 0.7699, 0.005], ["Si", 0.7781, 0.466, 0.9922], ["O", 0.1168, 0.6298, 0.38], ["O", 0.8974, 0.3251, 0.7198], ["O", 0.0645, 0.1996, 0.9707], ["O", 0.2694, 0.5905, 0.7855], ["O", 0.8392, 0.7562, 0.4928], ["O", 0.9702, 0.1779, 0.6677], ["O", 0.623, 0.9396, 0.7656], ["O", 0.7471, 0.3351, 0.4023], ["O", 0.5747, 0.6947, 0.6151], ["O", 0.0414, 0.2091, 0.7858], ["O", 0.7659, 0.3654, 0.8865], ["O", 0.7324, 0.944, 0.8971], ["O", 0.2538, 0.9999, 0.4618], ["Nb", 0.0617, 0.3784, 0.8764], ["O", 0.459, 0.0223, 0.8913], ["Ta", 0.4981, 0.4642, 0.8448], ["O", 0.4013, 0.8521, 0.6432], ["O", 0.4286, 0.9972, 0.4011], ["Ta", 0.7707, 0.8815, 0.8007], ["O", 0.7261, 0.5331, 0.4671], ["O", 0.7971, 0.5914, 0.8472], ["O", 0.0285, 0.2372, 0.9015], ["O", 0.1214, 0.7026, 0.834], ["O", 0.7607, 0.9274, 0.9685], ["Ta", 0.8512, 0.8594, 0.929], ["Ta", 0.6733, 0.7383, 0.5788], ["Nb", 0.2509, 0.0007, 0.4162], ["O", 0.2593, 0.4236, 0.9696], ["O", 0.6429, 0.861, 0.8342], ["O", 0.3682, 0.5935, 0.8544], ["O", 0.6551, 0.8901, 0.6656], ["Nb", 0.7581, 0.2587, 0.8414], ["Nb", 0.1631, 0.0877, 0.7804], ["O", 0.7886, 0.253, 0.7822], ["Nb", 0.4574, 0.9528, 0.7813], ["O", 0.9316, 0.9338, 0.6617], ["O", 0.7598, 0.8784, 0.5942], ["O", 0.9496, 0.7671, 0.9631], ["O", 0.2517, 0.1358, 0.8251], ["Nb", 0.8139, 0.2451, 0.6805], ["O", 0.6064, 0.5452, 0.8851], ["Ta", 0.736, 0.649, 0.507], ["O", 0.4931, 0.3539, 0.7105], ["Nb", 0.304, 0.0477, 0.8668], ["O", 0.7457, 0.7092, 0.916], ["O", 0.3945, 0.7996, 0.7916], ["O", 0.7184, 0.39, 0.6722], ["Nb", 0.2389, 0.4233, 0.7882], ["O", 0.1232, 0.0017, 0.8798], ["Ta", 0.7886, 0.5256, 0.8984], ["O", 0.751, 0.127, 0.6403], ["Ta", 0.0999, 0.1006, 0.9291], ["O", 0.6746, 0.6562, 0.6844], ["O", 0.9226, 0.2979, 0.8411], ["Ta", 0.7779, 0.9601, 0.6409], ["O", 0.8863, 0.3626, 0.9866], ["O", 0.775, 0.725, 0.7798], ["O", 0.5369, 0.1559, 0.7638], ["O", 0.4589, 0.2772, 0.9577], ["Nb", 0.4216, 0.218, 0.7306], ["O", 0.8423, 0.9943, 0.7636], ["O", 0.0724, 0.0047, 0.4012], ["O", 0.2079, 0.0043, 0.9595], ["O", 0.742, 0.6773, 0.4003], ["Nb", 0.2944, 0.7079, 0.8257], ["O", 0.1411, 0.4056, 0.828], ["Nb", 0.5228, 0.7458, 0.6725], ["O", 0.2469, 0.179, 0.4014], ["O", 0.8775, 0.871, 0.3792], ["O", 0.4496, 0.8451, 0.7093], ["O", 0.6598, 0.51, 0.7471], ["O", 0.4332, 0.5395, 0.9326], ["Nb", 0.5617, 0.6715, 0.9223], ["O", 0.6532, 0.3893, 0.8249], ["O", 0.5583, 0.7125, 0.9726], ["O", 0.3797, 0.3732, 0.3795], ["O", 0.1103, 0.9494, 0.8007], ["Nb", 0.7178, 0.1122, 0.763], ["O", 0.2129, 0.07, 0.6556], ["O", 0.7238, 0.1481, 0.7121], ["O", 0.9584, 0.0033, 0.9313], ["O", 0.9092, 0.8831, 0.8296], ["O", 0.2535, 0.8225, 0.4012], ["Nb", 0.0645, 0.8572, 0.8528], ["O", 0.7185, 0.0771, 0.8201], ["O", 0.5639, 0.5973, 0.8122], ["O", 0.8723, 0.4805, 0.7856], ["O", 0.7464, 0.5053, 0.9508], ["Nb", 0.3635, 0.3887, 0.9281], ["O", 0.4603, 0.0229, 0.8262], ["Nb", 0.9566, 0.3495, 0.7664], ["O", 0.2098, 0.4092, 0.8991], ["O", 0.4902, 0.7855, 0.8984], ["O", 0.6055, 0.7442, 0.531], ["O", 0.12, 0.6164, 0.9877], ["O", 0.5733, 0.5071, 0.4011], ["Ta", 0.333, 0.9467, 0.6799], ["O", 0.4139, 0.1025, 0.693], ["O", 0.6582, 0.1705, 0.8757], ["O", 0.1005, 0.4323, 0.7541], ["Ta", 0.0729, 0.0354, 0.6816], ["O", 0.9771, 0.8028, 0.8917], ["O", 0.2708, 0.8662, 0.8523], ["Ta", 0.6116, 0.0056, 0.8668], ["O", 0.9667, 0.5062, 0.8955], ["O", 0.6185, 0.1176, 0.9859], ["Nb", 0.6129, 0.5009, 0.7014], ["O", 0.7774, 0.6152, 0.5579], ["O", 0.9163, 0.5051, 0.4024], ["Nb", 0.7293, 0.5738, 0.8017], ["O", 0.2607, 0.1578, 0.9039], ["O", 0.4004, 0.3909, 0.808], ["O", 0.4587, 0.5934, 0.6858], ["O", 0.4466, 0.3568, 0.882], ["O", 0.2803, 0.2732, 0.7553], ["O", 0.0979, 0.0819, 0.7286], ["O", 0.3764, 0.8674, 0.9888], ["Ta", 0.7434, 0.5088, 0.4158], ["O", 0.621, 0.1343, 0.3801], ["O", 0.3253, 0.0299, 0.7565], ["O", 0.1801, 0.8846, 0.6931]]}, "structure_after_r2scan": {"lattice_angstrom": [[10.88, 0.0, 0.0], [0.0, 10.88, 0.0], [0.0, 0.0, 37.06]], "sites_fractional": [["Si", 0.9853, 0.9711, 0.368], ["Si", 0.2805, 0.2661, 0.3681], ["Si", 0.0111, 0.5332, 0.3671], ["Si", 0.2171, 0.7373, 0.3682], ["Si", 0.5141, 0.0345, 0.3683], ["Si", 0.7185, 0.241, 0.368], ["Si", 0.4843, 0.4722, 0.3665], ["Si", 0.7795, 0.7679, 0.3656], ["Si", 0.1239, 0.376, 0.3354], ["Si", 0.3788, 0.1313, 0.3275], ["Si", 0.1202, 0.8725, 0.3274], ["Si", 0.3728, 0.6277, 0.3348], ["Si", 0.6204, 0.3728, 0.3269], ["Si", 0.8747, 0.1277, 0.3356], ["Si", 0.6229, 0.879, 0.3346], ["Si", 0.8787, 0.6311, 0.3263], ["Si", 0.0001, 0.2506, 0.2966], ["Si", 0.2506, 0.0007, 0.2936], ["Si", 0.0016, 0.7517, 0.2904], ["Si", 0.2494, 0.5003, 0.2962], ["Si", 0.5, 0.25, 0.2906], ["Si", 0.7505, 0.0019, 0.2962], ["Si", 0.4998, 0.751, 0.2964], ["Si", 0.7501, 0.5005, 0.2931], ["Si", 0.125, 0.125, 0.2569], ["Si", 0.375, 0.375, 0.2569], ["Si", 0.125, 0.625, 0.2569], ["Si", 0.375, 0.875, 0.2569], ["Si", 0.625, 0.125, 0.2569], ["Si", 0.875, 0.375, 0.2569], ["Si", 0.625, 0.625, 0.2569], ["Si", 0.875, 0.875, 0.2569], ["Si", 0.0, 0.0, 0.2202], ["Si", 0.25, 0.25, 0.2202], ["Si", 0.0, 0.5, 0.2202], ["Si", 0.25, 0.75, 0.2202], ["Si", 0.5, 0.0, 0.2202], ["Si", 0.75, 0.25, 0.2202], ["Si", 0.5, 0.5, 0.2202], ["Si", 0.75, 0.75, 0.2202], ["Si", 0.125, 0.375, 0.1835], ["Si", 0.375, 0.125, 0.1835], ["Si", 0.125, 0.875, 0.1835], ["Si", 0.375, 0.625, 0.1835], ["Si", 0.625, 0.375, 0.1835], ["Si", 0.875, 0.125, 0.1835], ["Si", 0.625, 0.875, 0.1835], ["Si", 0.875, 0.625, 0.1835], ["Si", 0.0, 0.25, 0.1468], ["Si", 0.25, 0.0, 0.1468], ["Si", 0.0, 0.75, 0.1468], ["Si", 0.25, 0.5, 0.1468], ["Si", 0.5, 0.25, 0.1468], ["Si", 0.75, 0.0, 0.1468], ["Si", 0.5, 0.75, 0.1468], ["Si", 0.75, 0.5, 0.1468], ["Si", 0.125, 0.125, 0.1101], ["Si", 0.375, 0.375, 0.1101], ["Si", 0.125, 0.625, 0.1101], ["Si", 0.375, 0.875, 0.1101], ["Si", 0.625, 0.125, 0.1101], ["Si", 0.875, 0.375, 0.1101], ["Si", 0.625, 0.625, 0.1101], ["Si", 0.875, 0.875, 0.1101], ["Si", 0.0017, 0.9972, 0.0724], ["Si", 0.2528, 0.2475, 0.073], ["Si", 0.9956, 0.5025, 0.0745], ["Si", 0.2517, 0.7473, 0.0739], ["Si", 0.4952, 0.0057, 0.0747], ["Si", 0.7506, 0.2504, 0.0721], ["Si", 0.5047, 0.496, 0.0714], ["Si", 0.7523, 0.747, 0.0728], ["Si", 0.1231, 0.3765, 0.0405], ["Si", 0.3752, 0.1246, 0.0339], ["Si", 0.1285, 0.8698, 0.0361], ["Si", 0.3743, 0.6207, 0.0366], ["Si", 0.631, 0.3742, 0.0315], ["Si", 0.8749, 0.1208, 0.0357], ["Si", 0.623, 0.8801, 0.0411], ["Si", 0.8734, 0.6194, 0.0341], ["Si", 0.9907, 0.2665, 0.0037], ["Si", 0.2767, 0.9683, 0.9997], ["Si", 0.0261, 0.7208, 0.0011], ["Si", 0.2245, 0.5133, 0.0025], ["Si", 0.5248, 0.2239, 0.9972], ["Si", 0.723, 0.0149, 0.002], ["Si", 0.4846, 0.7728, 0.0061], ["Si", 0.7862, 0.4697, 0.9934], ["O", 0.1167, 0.6309, 0.3803], ["O", 0.933, 0.3337, 0.7199], ["O", 0.0727, 0.2086, 0.971], ["O", 0.2958, 0.6058, 0.7876], ["O", 0.8819, 0.7473, 0.4907], ["O", 0.0163, 0.1879, 0.6683], ["O", 0.6532, 0.9555, 0.7643], ["O", 0.7482, 0.3339, 0.4021], ["O", 0.615, 0.7021, 0.6136], ["O", 0.0716, 0.2151, 0.7845], ["O", 0.7981, 0.3721, 0.8866], ["O", 0.756, 0.9484, 0.8957], ["O", 0.2504, 0.0015, 0.462], ["Nb", 0.085, 0.3901, 0.8766], ["O", 0.4841, 0.0285, 0.8942], ["Ta", 0.5264, 0.4708, 0.846], ["O", 0.4473, 0.8653, 0.6395], ["O", 0.4291, 0.9978, 0.4019], ["Ta", 0.7985, 0.8989, 0.8018], ["O", 0.7404, 0.5331, 0.4665], ["O", 0.8232, 0.5979, 0.848], ["O", 0.0527, 0.2476, 0.9008], ["O", 0.1509, 0.713, 0.8371], ["O", 0.7727, 0.9336, 0.9681], ["Ta", 0.871, 0.8676, 0.9304], ["Ta", 0.7167, 0.7456, 0.5771], ["Nb", 0.2499, 0.0013, 0.4162], ["O", 0.2736, 0.4324, 0.9687], ["O", 0.6519, 0.885, 0.8308], ["O", 0.399, 0.6034, 0.8556], ["O", 0.7011, 0.8937, 0.6651], ["Nb", 0.7886, 0.2678, 0.8413], ["Nb", 0.1952, 0.0947, 0.7818], ["O", 0.8197, 0.2639, 0.7825], ["Nb", 0.4969, 0.966, 0.7874], ["O", 0.9771, 0.9424, 0.6618], ["O", 0.8099, 0.8816, 0.5937], ["O", 0.9656, 0.7762, 0.9645], ["O", 0.2722, 0.1459, 0.8276], ["Nb", 0.8565, 0.2547, 0.6781], ["O", 0.6325, 0.5499, 0.8857], ["Ta", 0.7679, 0.6517, 0.5048], ["O", 0.5251, 0.3628, 0.7117], ["Nb", 0.3289, 0.0596, 0.8695], ["O", 0.7698, 0.7159, 0.9169], ["O", 0.4279, 0.8137, 0.7953], ["O", 0.755, 0.3977, 0.6721], ["Nb", 0.267, 0.4366, 0.7888], ["O", 0.1484, 0.0114, 0.8819], ["Ta", 0.8128, 0.5324, 0.8998], ["O", 0.798, 0.1308, 0.6393], ["Ta", 0.1169, 0.1103, 0.9307], ["O", 0.715, 0.662, 0.6843], ["O", 0.9525, 0.3104, 0.8397], ["Ta", 0.8241, 0.964, 0.6399], ["O", 0.8919, 0.3645, 0.9869], ["O", 0.8032, 0.7402, 0.7824], ["O", 0.5735, 0.1731, 0.7658], ["O", 0.4723, 0.2797, 0.9589], ["Nb", 0.4552, 0.2282, 0.7325], ["O", 0.8738, 0.0036, 0.765], ["O", 0.0711, 0.005, 0.4017], ["O", 0.219, 0.0111, 0.961], ["O", 0.7434, 0.6766, 0.3994], ["Nb", 0.3241, 0.7192, 0.8278], ["O", 0.168, 0.4167, 0.8281], ["Nb", 0.5673, 0.7522, 0.6684], ["O", 0.2466, 0.1804, 0.4018], ["O", 0.8785, 0.8705, 0.3797], ["O", 0.488, 0.8463, 0.7052], ["O", 0.6918, 0.5219, 0.7467], ["O", 0.4615, 0.539, 0.9342], ["Nb", 0.5862, 0.6751, 0.9246], ["O", 0.6795, 0.3941, 0.8256], ["O", 0.5712, 0.7169, 0.9742], ["O", 0.3809, 0.3728, 0.3801], ["O", 0.1384, 0.9573, 0.8021], ["Nb", 0.7507, 0.1249, 0.7612], ["O", 0.2566, 0.0813, 0.6549], ["O", 0.7683, 0.1571, 0.7114], ["O", 0.975, 0.0134, 0.9314], ["O", 0.9326, 0.897, 0.8321], ["O", 0.2536, 0.8223, 0.4018], ["Nb", 0.091, 0.8673, 0.8547], ["O", 0.7502, 0.0891, 0.8208], ["O", 0.5951, 0.6044, 0.8131], ["O", 0.9029, 0.4916, 0.7854], ["O", 0.7597, 0.5124, 0.9513], ["Nb", 0.3836, 0.393, 0.9294], ["O", 0.4844, 0.0537, 0.8299], ["Nb", 0.9871, 0.3589, 0.7664], ["O", 0.2326, 0.4196, 0.8985], ["O", 0.5115, 0.7861, 0.9006], ["O", 0.6501, 0.761, 0.5301], ["O", 0.1272, 0.6176, 0.988], ["O", 0.5749, 0.5074, 0.4006], ["Ta", 0.3764, 0.9535, 0.677], ["O", 0.4502, 0.1061, 0.6966], ["O", 0.6846, 0.1831, 0.8763], ["O", 0.1342, 0.4408, 0.7541], ["Ta", 0.1168, 0.0437, 0.681], ["O", 0.0033, 0.8129, 0.8931], ["O", 0.2984, 0.8784, 0.8549], ["Ta", 0.6349, 0.021, 0.8681], ["O", 0.9912, 0.5177, 0.8971], ["O", 0.6257, 0.1175, 0.9864], ["Nb", 0.65, 0.5083, 0.7005], ["O", 0.8105, 0.6175, 0.556], ["O", 0.9173, 0.5034, 0.401], ["Nb", 0.7596, 0.5844, 0.8019], ["O", 0.2839, 0.1677, 0.9067], ["O", 0.4287, 0.4037, 0.808], ["O", 0.5009, 0.5998, 0.6817], ["O", 0.467, 0.3647, 0.882], ["O", 0.3137, 0.2813, 0.757], ["O", 0.1418, 0.0811, 0.7287], ["O", 0.3834, 0.8682, 0.9889], ["Ta", 0.7456, 0.508, 0.4154], ["O", 0.6203, 0.1349, 0.3807], ["O", 0.3647, 0.0395, 0.7626], ["O", 0.2246, 0.89, 0.6899]]}, "definitions": "The barrier for holes is the channel's valence edge less the insulator's, and that for electrons is the insulator's conduction edge less the channel's. By our own rule, the glass's valence edge passes over one filled level for every 20 anions, which in oxides usually puts it 0.2 to 0.7 eV under the highest, and with nitrogen can put it further. Its conduction edge passes over up to as many empty levels that are spread over fewer than ten atoms.", "run_times": ["r²SCAN and HSE06 on the channel's crystal in our DFT code (8 atoms): 26 s on 16 vCPUs (Intel Xeon).", "melt, quench and vibrations of the glass with PET-MAD, 6 runs (98 atoms): 1,903 to 2,252 s each on 4 vCPUs (AMD EPYC).", "r²SCAN relaxation of the glass in our DFT code, 6 runs (98 atoms): 242 to 1,054 s each on 16 vCPUs (AMD EPYC, Intel Xeon).", "levels of the glass in our DFT code, once with HSE06 and twice with dielectric-dependent PBE0, 6 runs (98 atoms): 221 to 472 s each on 16 vCPUs (AMD EPYC, Intel Xeon).", "melt and quench of the insulator on the channel with PET-MAD, 10 runs (209 atoms): 807 to 1,215 s each on 16 vCPUs (AMD EPYC).", "r²SCAN relaxation of the stack in our DFT code, 10 runs (209 atoms): 118 to 696 s each on 16 vCPUs (AMD EPYC, Intel Xeon)."]}